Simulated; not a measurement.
{"material": "an amorphous solid of 0.2% H, 33.2% N, 66.6% Si by atoms, at 2.9 g/cm³", "nominal_atomic_percent": {"H": 0.2, "N": 33.2, "Si": 66.6}, "how_its_cells_were_made": "Learned potentials (NEPs) cooled 6 melts of about 102 atoms (starting temperature 3100 to 3400 K) at 5.5 to 24 K/ps, at the stated density. Of several coolings of each, the amorphous one of lowest energy was annealed by the learned potential PET-MAD. The amorphous ones were 6 from NEP89. VASP, in r²SCAN+rVV10 without spin, then relaxed each glass's atoms at 0 K. Springs hindered gas molecules from forming while it was hot. The density is an input. So fast a quench leaves far more dangling bonds than a real film has, and the composition may really crystallise or unmix.", "cell": "Number 3 of 6. One cell's values scatter about the glass's.", "atoms_in_the_cell": {"H": 1, "N": 33, "Si": 67}, "structure": {"method": "A learned potential's quench, last relaxed in r²SCAN+rVV10 by our DFT code.", "cubic_cell_side_angstrom": 11.032, "positions_angstrom": {"H": [[8.26, 5.19, 2.85]], "N": [[3.84, 0.67, 2.34], [1.39, 4.59, 10.93], [6.26, 7.01, 3.41], [5.1, 10.63, 4.67], [5.55, 7.4, 0.18], [1.39, 5.6, 8.21], [4.78, 4.08, 6.76], [7.48, 9.41, 0.86], [6.92, 5.02, 0.58], [9.71, 4.84, 0.7], [3.61, 6.94, 1.98], [5.85, 3.63, 9.47], [3.66, 8.11, 4.45], [5.46, 2.54, 0.96], [3.12, 3.67, 8.99], [4.16, 4.78, 0.21], [0.08, 6.9, 10.37], [9.34, 0.32, 1.91], [5.89, 11.0, 7.17], [0.56, 0.5, 10.19], [2.82, 6.94, 10.29], [5.12, 9.21, 2.28], [9.31, 5.08, 9.08], [7.93, 9.52, 3.47], [6.85, 6.39, 9.03], [1.15, 0.1, 1.7], [0.4, 3.03, 8.73], [2.69, 2.17, 0.36], [8.13, 2.83, 1.76], [8.5, 7.14, 10.93], [10.26, 9.0, 0.97], [6.57, 0.55, 2.44], [10.96, 2.49, 1.02]], "Si": [[5.11, 10.78, 10.41], [4.04, 6.49, 0.4], [8.4, 1.25, 10.02], [4.24, 9.43, 5.61], [7.78, 7.85, 3.82], [8.21, 10.29, 5.02], [10.93, 9.22, 4.14], [9.91, 3.73, 8.18], [8.69, 10.13, 9.12], [6.47, 5.54, 4.38], [2.32, 0.12, 2.98], [0.57, 1.31, 8.65], [8.16, 5.09, 5.95], [6.42, 10.05, 8.54], [9.66, 2.54, 4.38], [8.84, 8.81, 0.02], [0.68, 5.52, 2.94], [3.42, 7.76, 8.83], [1.79, 7.05, 7.27], [1.15, 9.88, 9.88], [9.87, 0.28, 7.49], [5.77, 3.4, 4.02], [2.84, 3.76, 10.7], [1.88, 7.34, 2.12], [2.19, 10.27, 6.3], [8.27, 4.52, 1.53], [6.48, 2.1, 9.05], [10.51, 4.09, 5.93], [5.28, 6.53, 8.34], [4.18, 1.4, 0.81], [1.13, 1.36, 0.53], [1.71, 3.9, 7.96], [5.74, 8.43, 7.04], [10.0, 7.08, 3.62], [1.43, 5.98, 9.91], [2.58, 4.7, 3.98], [7.85, 8.28, 6.1], [1.98, 3.19, 5.71], [5.79, 9.06, 0.69], [4.73, 7.73, 3.01], [3.08, 6.55, 5.35], [2.74, 0.66, 7.97], [5.66, 3.98, 0.1], [10.69, 10.28, 2.06], [0.21, 4.19, 1.11], [9.69, 5.99, 10.49], [7.85, 10.51, 2.12], [5.14, 10.77, 2.98], [9.34, 1.82, 1.05], [3.32, 9.96, 9.38], [4.35, 2.71, 5.76], [1.51, 1.02, 4.97], [2.14, 8.96, 3.72], [0.64, 8.22, 0.33], [6.37, 0.49, 5.58], [6.58, 2.25, 2.23], [0.59, 9.06, 7.67], [4.87, 1.32, 7.57], [10.3, 6.33, 5.74], [8.39, 2.1, 7.69], [5.05, 5.69, 6.18], [4.63, 4.28, 8.44], [8.26, 6.05, 8.08], [10.26, 0.28, 5.19], [6.94, 6.51, 10.73], [9.64, 7.8, 7.43], [7.55, 2.73, 5.42]]}}, "density": {"method": "It's an input.", "g_per_cm3": 2.9}, "pressure": {"method": "The static pressure at that density, in r²SCAN+rVV10 by our DFT code.", "known_error": "It was within 1.5 GPa of VASP's in 19 films. It depends on the quench, and isn't a prediction of a deposited film's stress.", "gpa": 7.5}, "thermal_conductivity": {"method": "Calculated by the harmonic theory of Allen and Feldman, in r²SCAN+rVV10 without spin, by our plane-wave PAW DFT code. That relaxed the cell's atoms again at its volume, to 0.003 eV/Å, and found its force constants by perturbation theory, at 500 eV and the k-point (¼, ¼, ¼). They were interpolated to 4×4×4 wavevectors. The long-ranged forces of the Born charges are left out in this cell, where the filled and empty levels at that k-point, which may be a defect's, lie within 0.5 eV, and the levels there are smeared by 0.05 eV. A mode's diffusivity sums its couplings to the others by the heat flux, and we gave that sum's delta function a Gaussian's standard deviation of 1.4 meV, which is four spacings of the lower half of the modes. The modes have Bose–Einstein statistics, and the structure is frozen at every temperature. Anharmonicity, the long free paths of sound waves, any electrons' heat and a film's interfaces are left out.", "known_error": "It failed its check, and can read far too low. For 17 films of silicon nitride, silicon and carbon at room temperature, it gave a median 0.7 of the measured value, and 0.4 to 1.0 for eight in ten. It told them apart no better than one constant does. Hydrogenated silicon came out at a third of the measured value, and a bulk diamond-like carbon at under a tenth. Three carbon films read 0.8 to 1.5 at room temperature, and 0.4 to 0.9 at 100 K.", "at_300_k_w_per_m_k": 0.966, "along_x_y_and_z_at_300_k_w_per_m_k": [1.16, 0.98, 0.76], "by_temperature_w_per_m_k": {"100 K": 0.442, "150 K": 0.659, "200 K": 0.804, "250 K": 0.9, "300 K": 0.966, "400 K": 1.05, "500 K": 1.09, "600 K": 1.12}}, "run_times": ["r²SCAN+rVV10 relaxation, perturbation theory and Allen–Feldman sums in our DFT code (101 atoms): 562 s on 16 vCPUs (AMD EPYC)."]}